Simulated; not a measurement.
{"formula": "La2MgNbO6", "space_group": "P2_1/c", "property": "magnetic ordering temperature, exchange couplings and magnons", "method": {"name": "r²SCAN fit to collinear orders' energies, with a classical Monte Carlo", "program": "The DFT code and UppASD 6.0.2", "known_error": "On insulators in our tests, it came within a quarter of the measured ordering temperature for 8 of 17, and was mostly too high."}, "notes": ["These values belong to the calculated collinear order, which may well not be the real one, and another order would have others.", "The couplings are from the energies of collinear orders, with the relaxed crystal held. 17 runs were made, in cells of up to 40 atoms. The k-meshes have 36 to 72 points.", "The Curie–Weiss temperature is much rougher than an ordering temperature, and can have the wrong sign where couplings compete.", "A coupling's neighbours are the number of such pairs that an atom of its first site has, on average.", "With the same couplings, quantum spins S would have mean-field and Curie–Weiss temperatures (S + 1)/S times as large as these classical ones.", "The remaining notes are on the crystal's structure and ground state.", "r²SCAN can choose the wrong magnetic order, or give one to a crystal that really has none."], "caution": "Some of these results are doubtful; see the notes after them.", "structure": {"cell": {"a": 5.682, "b": 5.663, "c": 9.807, "beta": 125.52}, "sites": [["La", "4e", 0.2433, 0.0525, 0.7513], ["Mg", "2a", 0, 0, 0], ["Nb", "2d", 0.5, 0, 0.5], ["O", "4e", 0.1639, 0.1981, 0.4587], ["O", "4e", 0.2418, 0.7093, 0.4478], ["O", "4e", 0.3405, 0.0119, 0.2517]], "relaxed_in": "r²SCAN", "starting_structure": "a calculated one from the Materials Project"}, "values": {"curie_temperature_K": null, "mean_field_temperature_K": 5.4, "curie_weiss_temperature_K": 5.3, "model_keeps_the_order": null, "magnon_bandwidth_meV": null, "mean_spins_with_what_they_induce_μB": {"Nb": 1.0}, "chief_couplings": [{"pair": "Nb–Nb", "distance_Å": 5.66, "neighbours": 4, "J_meV": 0.17}, {"pair": "Nb–Nb", "distance_Å": 5.66, "neighbours": 2, "J_meV": -0.13}, {"pair": "Nb–Nb", "distance_Å": 5.66, "neighbours": 4, "J_meV": 0.06}, {"pair": "Nb–Nb", "distance_Å": 5.68, "neighbours": 2, "J_meV": 0.36}]}, "ground_state": {"method": "r²SCAN", "program": "dft", "energy_above_hull_meV_per_atom": 32, "magnetic_order": "ferromagnetic", "kind_of_order_is_decided_in_this_method": false}, "notes_on_the_results": {"notes": ["They are fitted to E = −Σ J e·e over pairs of unit vectors, so a positive J favours parallel spins. There are 6 couplings, out to 8.0 Å, which take in those of longer bonds. Of the couplings, 2 are too small to tell from none, and taken as none. The fit has no separate term for one bond within that reach, at 8.02 Å, so its coupling is either missing or taken in by others. The fit misses the energies by 0.07 meV per spin, where those energies span 1.5 meV per spin. So large a misfit could hide weak couplings that matter, so the results are rough.", "All of one atom's couplings add up to: Nb +1.37 meV.", "Cooled in UppASD, the model ends in a spiral with a period of about 31 Å, 0.01 meV per spin below this order. That gain is 0.8% of the cooled state's energy. In that state the Nb–Nb pairs at 5.66 Å that are parallel in this order have a mean cosine of +0.76. The gain is under twice what the fit misses its own energies by, so it doesn't show which state is really lower.", "In a classical Monte Carlo (UppASD) the cooled state orders at 3.0 K, against 5.4 K in mean field. Since that state isn't the collinear order that was calculated, only the mean-field figure, which is nearly the same for both, is given as a value.", "The remaining notes are on the crystal's structure and ground state.", "The magnetic order is undecided, since the lowest states are too close to rank with confidence.", "The gap depends on the order: in r²SCAN and on the same k-points, another state, with opposed spins and no net moment, has a gap that is 0.09 eV wider.", "Without a U, the gap in r²SCAN of a compound with moments on an open d shell can be several times too narrow."]}, "run_times": {"this_property": ["r²SCAN single point, 17 runs (spin-polarised): from 13 s (20 atoms, 72 k-points) to 23 s (40 atoms, 36 k-points) on 16 vCPUs (AMD EPYC), summing to 5.1 min.", "UppASD, classical Heisenberg Monte Carlo temperature scan with the model's ground state (2 spins and 12 couplings per cell, supercells of some thousands of spins): 43 s on 16 vCPUs (Intel Xeon).", "Together these used 93 vCPU-minutes."]}}